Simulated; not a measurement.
{"film": "amorphous InGaZnO₄ of low density (5.53 g/cm³)", "defect": "an oxygen vacancy", "method": "Plane-wave PAW DFT in VASP 6.6.1, with the potentials In_d, Ga_d_GW, Zn, O and H, at 450 eV, in a periodic amorphous cell of about 72 metal atoms, made self-consistent at the one k-point (¼, ¼, ¼). Each run begins with a rough one in PBEsol, which in a charged cell gives a BRMIX warning, as it starts from neutral atoms. Every run is a single point at a structure that r²SCAN relaxed in our DFT code, in a cell that a learned potential had quenched. A defect's structure is a minimum from a search about one site. It needn't be the lowest there, nor its charge the stable one. The cell has one defect for about 100 O, and a uniform background cancels any charge. Its O are matched to the perfect film's by the least movement, which also names any vacant site, and a distance from the defect is from the nearest of that site and its H. The O K edge is the absorption of X-rays by one O's 1s electron, in the dipole approximation, as the mean of three polarisations. The cell is made self-consistent, without spin, with a whole 1s electron or half of one taken from that O and from the cell, in the meta-GGA r²SCAN or LAK. With that density held, the empty levels are found at four special k-points. A line's energy is its level, plus the cost in total energy of the whole hole in the same functional, plus one constant for each method, which puts crystalline ZnO's highest peak at 537.6 eV, the median of seven published spectra, which span 1.1 eV. Lines are Gaussians, 1 eV wide at half height, and there are no vibrations or excitations of a second electron. Everything is for 528 to 548 eV. The edge is where the cross-section first reaches 0.25 Mb, the mean energy is weighted by it, and a peak is a maximum that stands out by 3% of the highest. An initial-state shift is the depth of r²SCAN's 1s level with no hole, less the mean in the perfect cell. For that, the levels of the half of the atoms that lie furthest from the defect are aligned with the perfect cell's. The O is the hydroxyl's, or at a vacancy the one within 4 Å whose level the vacancy changes most, up or down. It's compared with the O at the same site of the perfect film. A film's spectrum would be the mean over all its O. The initial-state shifts aren't corrected for the charged defect's periodic images or background. In, Ga and Zn count as bonded to O within 2.65, 2.35 and 2.5 Å, and to H within 2.45, 2.2 and 2.25, and H to O within 1.3.", "film's_making": "The film is modelled by 8 cubic, periodic and stoichiometric cells of 168 atoms, with no surface and no hydrogen of their own. A learned potential cooled each from a melt, at 10 K/ps from 1,900 to 700 K, in a swollen box that it then released, which left it less dense, with wider voids. r²SCAN relaxed the cells to zero pressure, though a cube keeps a shear stress of about 1 GPa, and aged them: it put a vacancy (neutral, and +2) or a proton at each O, or a hydride beside each metal atom, relaxed, undid that and relaxed again, and kept any form that was over 0.04 eV lower with no O–O or metal–metal bond. A wider search can still find lower ones. A sputtered or ALD film isn't made so, and its structure may differ.", "known_errors": "At three sites in r²SCAN with a whole hole, a 3×3×3 mesh in place of the four k-points changed the cross-section by 1% on average, and moved the edge and peaks by at most 0.1 eV, though a faint peak can come or go. No larger cell was tried, and no second code has repeated a spectrum.", "lab_check": "Six measured peaks of crystalline β-Ga₂O₃, In₂O₃ and Mg(OH)₂ were compared with our nearest ones. On the scale that we had fixed beforehand, from the highest peaks of ZnO and MgO, r²SCAN's with a whole hole were 1.0 eV off on average, or 30% of the peaks' spacing, which misses our bar of 15%. That matched different peaks of MgO, so after seeing the spectra we set the scale here on ZnO alone. On it the miss is 0.5 eV (15%) with a whole hole in either functional, which is no fresh test. Half a hole does as well on the oxides, but gives no separate first peak in the hydroxide. The heights weren't checked, and we found no measured spectrum of a film like these or of a defect.", "series": "O K edges: oxygen vacancies in amorphous InGaZnO₄ of low density (5.53 g/cm³)", "cell": {"name": "cell 7, site 152", "atoms_with_no_defect": "In24 Ga24 Zn24 O96", "side_Å": 13.14, "film's_density_g/cm³": 5.53}, "charge": "+2", "metals_about_the_vacant_site_in_the_perfect_film": "Ga3Zn", "atoms_within_4_Å_of_the_defect_or_described_below,_by_their_numbers_in_this_cell,_xyz_in_Å": "the vacant site: 0.00 0.00 0.00; Ga 46: -1.13 -0.85 -1.52; O 158: -1.50 -1.62 0.12; O 80: 2.25 0.42 0.26; Zn 55: 0.87 1.81 1.16; Ga 28: -1.52 -0.59 1.70; O 91: -0.90 1.11 1.89; O 164: 0.61 -1.40 -1.87; Ga 40: 1.90 -0.15 -1.49; O 77: -1.40 0.92 -1.78; O 98: 0.27 2.95 -0.28; Ga 47: -0.17 2.34 -1.95; O 86: 1.49 1.45 -2.35; O 165: -0.49 -1.40 2.97; Zn 50: 2.82 -0.42 2.04; O 104: 1.88 1.18 2.80; Ga 26: -1.51 -3.54 0.40; O 140: -1.96 -1.87 -2.82; O 93: -3.26 -0.78 2.06; In 11: 0.38 0.23 3.91; Zn 53: 0.62 -2.86 2.68", "O": "atom 164", "is": "the most changed O within 4 Å", "neighbours_(and_how_many_O_each_metal_has)": "Ga at 1.82 Å (4 O), Ga at 1.86 Å (4 O), Zn at 2.02 Å (4 O)", "from_the_defect_Å": 2.41, "in_the_perfect_film": "Ga at 1.87 Å (5 O), Ga at 1.90 Å (5 O), Zn at 1.93 Å (4 O)", "moved_from_there_Å": 0.19, "initial-state_shift_in_r²SCAN_eV": 0.63, "of_which_the_change_from_the_perfect_film_eV": 0.81, "absorption_in_the_perfect_film": {"cross-section_in_Mb_at_every_0.5_eV_from_528_eV": {"r²SCAN, whole hole": "0.00 0.00 0.00 0.00 0.00 0.00 0.01 0.04 0.12 0.27 0.49 0.74 0.91 1.15 1.26 1.15 1.02 0.82 0.69 0.67 0.70 0.75 0.76 0.65 0.51 0.46 0.43 0.35 0.31 0.30 0.28 0.28 0.29 0.33 0.39 0.44 0.43 0.45 0.49 0.50 0.47", "r²SCAN, half a hole": "0.00 0.00 0.00 0.00 0.00 0.01 0.03 0.07 0.13 0.23 0.36 0.50 0.68 0.97 1.18 1.24 1.20 1.07 0.90 0.87 0.91 0.95 1.00 0.91 0.75 0.66 0.55 0.47 0.43 0.37 0.34 0.32 0.33 0.39 0.46 0.47 0.49 0.55 0.57 0.53 0.50", "LAK, whole hole": "0.00 0.00 0.00 0.00 0.00 0.00 0.02 0.05 0.15 0.32 0.55 0.75 0.88 1.12 1.25 1.15 0.97 0.77 0.66 0.64 0.69 0.73 0.72 0.61 0.47 0.43 0.40 0.33 0.30 0.30 0.28 0.27 0.29 0.32 0.39 0.43 0.42 0.44 0.49 0.49 0.46"}, "peaks_in_eV_(and_Mb)": {"r²SCAN, whole hole": "534.9 (1.26), 538.8 (0.77)", "r²SCAN, half a hole": "535.5 (1.24), 538.9 (1.00), 546.9 (0.57)", "LAK, whole hole": "535.0 (1.25), 538.7 (0.74)"}, "edge_eV": {"r²SCAN, whole hole": 532.44, "r²SCAN, half a hole": 532.6, "LAK, whole hole": 532.32}, "mean_energy_eV": {"r²SCAN, whole hole": 538.76, "r²SCAN, half a hole": 539.13, "LAK, whole hole": 538.71}}, "absorption_with_the_defect": {"cross-section_in_Mb_at_every_0.5_eV_from_528_eV": {"r²SCAN, whole hole": "0.00 0.00 0.00 0.00 0.00 0.00 0.01 0.04 0.10 0.23 0.46 0.71 0.99 1.11 1.11 1.10 1.03 0.99 0.99 0.96 0.79 0.66 0.65 0.63 0.54 0.45 0.40 0.37 0.32 0.29 0.28 0.27 0.27 0.26 0.27 0.31 0.35 0.37 0.39 0.40 0.43", "r²SCAN, half a hole": "0.00 0.00 0.00 0.00 0.00 0.00 0.01 0.04 0.11 0.22 0.34 0.50 0.70 0.86 1.05 1.14 1.13 1.11 1.15 1.23 1.12 1.03 0.96 0.86 0.76 0.67 0.60 0.49 0.41 0.38 0.36 0.34 0.31 0.32 0.33 0.36 0.39 0.41 0.43 0.45 0.47", "LAK, whole hole": "0.00 0.00 0.00 0.00 0.00 0.00 0.01 0.04 0.11 0.26 0.51 0.77 1.05 1.10 1.07 1.07 1.01 0.94 0.93 0.89 0.73 0.63 0.63 0.61 0.52 0.42 0.38 0.35 0.29 0.27 0.27 0.26 0.25 0.25 0.28 0.32 0.35 0.37 0.38 0.40 0.43"}, "peaks_in_eV_(and_Mb)": {"r²SCAN, whole hole": "535.2 (1.11)", "r²SCAN, half a hole": "537.4 (1.23)", "LAK, whole hole": "534.3 (1.11)"}, "edge_eV": {"r²SCAN, whole hole": 532.55, "r²SCAN, half a hole": 532.62, "LAK, whole hole": 532.48}, "mean_energy_eV": {"r²SCAN, whole hole": 538.47, "r²SCAN, half a hole": 538.92, "LAK, whole hole": 538.41}}, "change_from_the_perfect_film_eV": {"edge": {"r²SCAN, whole hole": 0.11, "r²SCAN, half a hole": 0.02, "LAK, whole hole": 0.15}, "mean energy": {"r²SCAN, whole hole": -0.29, "r²SCAN, half a hole": -0.22, "LAK, whole hole": -0.29}}, "run_times": ["r²SCAN ground state, with core levels and field gradients, in VASP, 2 runs (167 to 168 atoms): 681 to 914 s each on 16 vCPUs (Intel Xeon).", "r²SCAN single point with a core hole, and its absorption at that density, in VASP, 2 runs (167 to 168 atoms): 2,454 to 3,119 s each on 16 vCPUs (AMD EPYC, Intel Xeon).", "r²SCAN single point with half a core hole, and its absorption at that density, in VASP, 2 runs (167 to 168 atoms): 1,865 to 2,704 s each on 16 vCPUs (AMD EPYC).", "LAK single point with a core hole, and its absorption at that density, in VASP, 2 runs (167 to 168 atoms): 3,070 to 3,282 s each on 16 vCPUs (AMD EPYC).", "LAK ground state, with core levels and field gradients, in VASP, 2 runs (167 to 168 atoms): 753 to 911 s each on 16 vCPUs (AMD EPYC, Intel Xeon)."]}